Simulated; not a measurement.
{"formula": "InSe", "space_group": "C2/m", "property": "Seebeck coefficient against doping and temperature", "of": {"carriers": "holes"}, "method": {"name": "Boltzmann equation at a constant relaxation time, on r²SCAN's bands with spin–orbit coupling and without rVV10", "program": "The DFT code and BoltzTraP2 26.3.1"}, "notes": ["BoltzTraP2 interpolated the bands from 626 k-points that symmetry leaves distinct, and misses further points near the edges by about 1 meV.", "Each mass is that of one parabolic band with as many holes and the same conductivity or Seebeck coefficient.", "The values without an axis are for grains of all orientations side by side. In so low a symmetry the axes are the conductivity's principal ones, which are found anew at each doping and temperature.", "While one sign of carrier conducts, the coefficient depends on how the relaxation time changes with energy, and not on its length. The second set of values has scattering in proportion to the density of states, which in doped crystals missed measurements by more, nearly always falling short, and sometimes had the wrong sign.", "Doping only moves the Fermi level in the static crystal's bands, which is crude at 10²¹ per cm³. Phonon drag and polarons are left out, and whether the crystal can be so doped or so heated isn't calculated.", "The remaining notes are on the crystal's structure and ground state.", "The gap in r²SCAN+rVV10 is typically 20 to 30% too narrow, by our tests."], "caution": "Some of these results are doubtful; see the notes after them.", "structure": {"cell": {"a": 11.752, "b": 4.106, "c": 4.711, "beta": 110.35}, "sites": [["In", "4i", 0.1131, 0, 0.4644], ["Se", "4i", 0.3424, 0, 0.8506]], "relaxed_in": "r²SCAN+rVV10", "starting_structure": "a calculated one from the Materials Project"}, "values": {"net_doping_per_cm3": [1e+18, 1e+19, 1e+20, 1e+21], "seebeck_coefficient_microvolt_per_K": {"300 K": [442, 250, 96, 41], "600 K": [550, 354, 178, 71], "900 K": [620, 425, 239, 97]}, "seebeck_coefficient_with_scattering_by_density_of_states_microvolt_per_K": {"300 K": [384, 195, 49, 15], "600 K": [475, 279, 101, 19], "900 K": [532, 337, 150, 33]}, "seebeck_coefficient_by_axis_microvolt_per_K": {"best conducting": {"300 K": [441, 249, 94, 36], "600 K": [546, 350, 174, 65], "900 K": [615, 419, 233, 89]}, "second": {"300 K": [444, 251, 97, 49], "600 K": [554, 359, 185, 83], "900 K": [631, 436, 251, 111]}, "third": {"300 K": [447, 255, 98, 39], "600 K": [554, 358, 179, 66], "900 K": [617, 426, 238, 96]}}, "conductivity_over_relaxation_time_1e18_per_ohm_m_s": {"300 K": [0.082, 0.81, 7.3, 48], "600 K": [0.072, 0.71, 6.6, 45], "900 K": [0.061, 0.61, 5.8, 42]}, "conductivity_over_relaxation_time_by_axis_1e18_per_ohm_m_s": {"best conducting": {"300 K": [0.15, 1.5, 13, 81], "600 K": [0.13, 1.3, 12, 76], "900 K": [0.11, 1.1, 10, 69]}, "second": {"300 K": [0.073, 0.73, 6.6, 48], "600 K": [0.065, 0.65, 6.1, 47], "900 K": [0.058, 0.57, 5.5, 45]}, "third": {"300 K": [0.024, 0.24, 2.2, 13], "600 K": [0.022, 0.22, 2.0, 13], "900 K": [0.019, 0.19, 1.8, 12]}}, "undoped_seebeck_coefficient_microvolt_per_K": {"600 K": -190, "900 K": -186}, "undoped_seebeck_coefficient_with_scattering_by_density_of_states_microvolt_per_K": {"600 K": -324, "900 K": -225}, "undoped_seebeck_coefficient_by_axis_microvolt_per_K": {"best conducting": {"600 K": -192, "900 K": -183}, "second": {"600 K": -116, "900 K": -115}, "third": {"600 K": -276, "900 K": -285}}, "undoped_conductivity_over_relaxation_time_1e18_per_ohm_m_s": {"600 K": 2.8e-05, "900 K": 0.0036}, "undoped_conductivity_over_relaxation_time_by_axis_1e18_per_ohm_m_s": {"best conducting": {"600 K": 4.1e-05, "900 K": 0.0053}, "second": {"600 K": 2.3e-05, "900 K": 0.0031}, "third": {"600 K": 1.9e-05, "900 K": 0.0024}}, "undoped_carriers_of_each_sign_per_cm3": {"600 K": 160000000000000.0, "900 K": 2.4e+16}, "fermi_level_below_the_valence_band_top_eV": {"300 K": [-0.07, 0.0, 0.1, 0.33], "600 K": [-0.2, -0.08, 0.07, 0.31], "900 K": [-0.36, -0.18, 0.02, 0.29]}, "conductivity_mass_in_electron_masses": {"300 K": [0.34, 0.35, 0.39, 0.59], "600 K": [0.39, 0.4, 0.43, 0.62], "900 K": [0.46, 0.46, 0.49, 0.67]}, "seebeck_mass_in_electron_masses": {"300 K": [0.67, 0.68, 0.74, 1.4], "600 K": [0.77, 0.78, 0.85, 1.2], "900 K": [0.9, 0.91, 0.96, 1.2]}, "highest_power_factor_over_relaxation_time_1e10_W_per_m_K2_s": {"300 K": 9.0, "600 K": 26, "900 K": 44}, "doping_at_that_power_factor_per_cm3": {"300 K": 7e+20, "600 K": 5e+20, "900 K": 5e+20}, "seebeck_coefficient_at_that_power_factor_microvolt_per_K": {"300 K": 50, "600 K": 96, "900 K": 136}, "with_a_coefficient_of_at_least_100_microvolt_per_K": {"highest_power_factor_over_relaxation_time_1e10_W_per_m_K2_s": {"300 K": 6.9, "600 K": 26}, "doping_at_that_power_factor_per_cm3": {"300 K": 5e+19, "600 K": 5e+20}, "seebeck_coefficient_at_that_power_factor_microvolt_per_K": {"300 K": 128, "600 K": 101}}, "gap_of_these_bands_eV": 1.28}, "ground_state": {"method": "r²SCAN+rVV10", "program": "dft", "energy_above_hull_meV_per_atom": 14, "magnetic_order": "none"}, "notes_on_the_results": {"notes": ["The bands have a gap of 1.28 eV, against a gap of 1.28 eV without spin–orbit coupling.", "Within 0.3 eV of their top, the valence bands have maxima at a point near k = (0.58, 0, −0.33) (2 valleys). Here k is in the reciprocal axes of the conventional cell. Valleys with a barrier of under 15 meV between them count as one.", "The undoped values hang on the gap, and the coefficient above all on the assumption that electrons and holes have the same relaxation time. At 600 and 900 K they hold only for a perfect crystal, since a real one's defects can outnumber so few carriers. At 600 K the coefficient can be tens of μV/K off, since the sums count no state over 18 kT from the Fermi level. At 300 K the gap is too wide for the sums to give them.", "The highest power factor is sought among the dopings of 10¹⁷ to 10²¹ per cm³ that give the coefficient the carriers' own sign, and leave the Fermi level within 0.5 eV of the gap. At 300 and 600 K its coefficient is under 100 μV/K in size, so the carriers' own conduction of heat would leave a poor thermoelectric.", "The remaining notes are on the crystal's structure and ground state.", "The crystal lies 14 meV per atom above another structure of this formula, one from the Materials Project in space group R3m."], "on_the_method": {"known_error": "In our only tests with gaps over 1 eV in r²SCAN, on three oxides and TiCoSb, whose gaps reach 2.2 eV, it fell short of all 14 measured coefficients, typically by a third."}}, "run_times": {"this_property": ["r²SCAN single point, 2 runs (4 atoms): 6 s (100 k-points) and 10 s (360 k-points) on 4 vCPUs (AMD EPYC).", "r²SCAN single point with band energies, 4 runs (4 atoms, 100 k-points): from 6 s (bands at 11 k-points) to 10 s (bands at 156 k-points) on 4 vCPUs (AMD EPYC), summing to 31 s.", "r²SCAN+SOC single point with band energies, 3 runs (4 atoms, 100 k-points): from 14 s (bands at 104 k-points) to 20 s (bands at 264 k-points) on 16 vCPUs, summing to 50 s.", "BoltzTraP2, band interpolation and Boltzmann transport (4 atoms, 5 bands, 626 irreducible k-points): 13 s on 4 vCPUs (Intel Xeon).", "BoltzTraP2, band interpolation and search for valleys (4 atoms, 5 bands, 626 irreducible k-points): 10 s on 4 vCPUs (Intel Xeon).", "Together these used 18 vCPU-minutes."]}}